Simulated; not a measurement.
{"material": "amorphous SiO₂/largely crystalline HfO₂ with an oxide layer of 50% Cs and 50% Te", "family": "dipole layers between amorphous silica and largely crystalline hafnia", "design": {"dopant": "Te", "codopant": "Cs", "share": 50}, "added_cations_1e14_per_cm2": {"Cs": 3.63, "Te": 3.63}, "method": "Learned potentials made this structure. NEP89 quenched the two films, and PET-MAD relaxed them, and then, with every mass set to 25 u, melted the middle of the stack at 5000 K, held it at 3200 K for 4.5 ps, cooled it to 1400 K in 9 ps and then to 100 K, and relaxed it. r²SCAN at 500 eV (PAW, Γ point, dipole correction) then relaxed it for up to 12 steps, towards 0.12 eV/Å. Atoms tagged 0 stayed where the potentials put them, and those tagged 2 moved as one body. The undoped stacks' and crystalline oxides' values were calculated beforehand in the DFT code, with the same PAW files. A threshold shift is the vacuum step of a blank, which is the same stack with a layer of HfO₂, less this stack's.", "check_against_measurements": "This method missed its check: for six elements, differences between mean shifts were 0.32 V off, where 0.25 was allowed and predicting no change gives 0.44. That supports a large change's direction, and not its size. The other quantities are unchecked. No measured shift was compared for Cs. No measured shift was compared for Te.", "limits": "There is no silicon channel, gate metal or fixed charge, and the layer was put at the interface by hand. The potentials have no explicit long-range electrostatics. PET-MAD's energies favour large dipoles more than r²SCAN's do, so it probably exaggerates differences between layers. The slab's free faces can set its gap. The melt's height is fixed by an assumed volume for each oxide, which the added thickness mostly repeats.", "note": "This is one small glass. Its step scatters from glass to glass by 0.6 to 1.2 V, depending on the layer, so only the mean of many is a prediction. A state's shares are as the DFT code divides it among the atoms, and another division would give other shares.", "zero_of_the_shifts": "The blank only adds HfO₂ to HfO₂, which should shift nothing, yet its vacuum step lies 0.26 ± 0.05 V from that of the stack with no layer, for an unknown cause. So the zero of these shifts is unsure by about that much, and those from the blank were mostly more negative than the measured ones.", "threshold_shift_of_all_cells_V": {"mean": -1.445, "standard_error": 0.093, "cells": 127, "mean_from_the_stack_with_no_layer": -1.183}, "r2SCAN": {"vacuum_step_hafnia_less_silica_eV": -0.221, "slab_gap_eV": 3.526, "highest_filled_state_shares": {"O": 0.76, "Si": 0.01, "Hf": 0.02, "Te": 0.2, "Cs": 0.01}, "lowest_empty_state_shares": {"O": 0.44, "Si": 0.01, "Hf": 0.04, "Te": 0.5, "Cs": 0.01}, "threshold_shift_V": -1.556, "largest_force_left_eV_per_angstrom": 0.117, "dopants": {"Cs": {"effective_coordination_number": 8.21, "oxygen_bond_angstrom": 3.288, "share_of_its_oxygens_on_Si": 0.65, "share_of_its_oxygens_on_Hf": 0.38}, "Te": {"effective_coordination_number": 3.27, "oxygen_bond_angstrom": 1.94, "share_of_its_oxygens_on_Si": 0.25, "share_of_its_oxygens_on_Hf": 0.58}}, "Si_O_Si_bridges": 44, "oxygens_on_one_Si": 9, "O_O_bonds": 0}, "structure_from_the_learned_potentials": {"cell_angstrom": [10.5, 10.5, 31.0], "elements": "O O Si O Si Si Si O O O O Si O O O O O O O Si O Si O Si O Si Si O O Si O Si O O O O O Si O O Si O Si Si O O Si O O O O Si Si O O O Si O Si O O O O O O O O Si O Si Si O O O O O Hf O O Hf Hf Hf O O Hf O O O O O Hf O O Hf Hf Hf Hf O O O O O Hf O Hf O O O Hf O O O O O O O Hf Hf Hf Hf Hf O Hf Hf O O O O O O Hf O O Hf O O O Hf O O Hf O O O O O O Te Cs Te O O Cs Cs O O Te Te Cs O O O", "tags": "101011100100100101101010100100100100001110111010000001001110011101100010112121111111211222211212121111211221211222221111112121111111211112211111111111111111111111", "positions_angstrom": [[3.632, 1.317, 10.154], [4.858, 1.587, 7.789], [4.98, 6.839, 9.683], [4.294, 5.002, 6.867], [0.226, 2.305, 11.696], [3.182, 2.115, 11.512], [5.573, 8.777, 14.37], [9.667, 4.363, 6.272], [8.791, 8.791, 8.415], [1.676, 1.535, 11.75], [9.619, 6.216, 7.935], [8.195, 3.984, 6.893], [4.029, 8.414, 14.779], [8.882, 0.385, 5.321], [7.023, 5.058, 6.536], [9.615, 1.229, 12.198], [2.601, 3.229, 6.056], [4.684, 4.714, 13.099], [10.297, 2.974, 10.262], [2.325, 1.642, 6.157], [2.166, 5.621, 12.688], [7.65, 1.052, 6.166], [6.656, 7.972, 15.213], [9.894, 7.629, 8.672], [4.108, 6.096, 10.834], [5.708, 5.776, 7.124], [1.197, 8.036, 6.396], [10.137, 6.113, 12.66], [0.794, 8.129, 7.993], [0.125, 5.529, 6.841], [5.872, 8.029, 10.313], [8.999, 10.402, 8.421], [2.305, 1.253, 7.76], [5.76, 8.559, 12.785], [0.942, 1.291, 5.414], [7.701, 0.554, 7.718], [5.988, 5.991, 8.712], [3.509, 1.893, 8.666], [7.666, 9.778, 11.336], [7.908, 7.254, 11.866], [3.574, 5.059, 12.03], [0.524, 9.231, 5.543], [6.822, 8.444, 11.564], [3.472, 8.843, 16.274], [0.37, 3.558, 12.689], [8.339, 3.732, 8.489], [0.735, 5.024, 13.29], [3.242, 3.494, 8.676], [4.696, 9.592, 7.233], [5.389, 7.23, 6.463], [7.774, 2.646, 6.114], [4.857, 0.524, 6.531], [4.173, 8.086, 7.14], [8.641, 4.964, 10.77], [3.883, 7.493, 8.634], [3.593, 0.827, 5.548], [8.767, 3.518, 10.011], [3.002, 10.386, 16.276], [9.173, 6.365, 11.374], [1.544, 5.079, 7.501], [6.196, 0.616, 5.633], [6.003, 2.709, 14.694], [4.287, 1.756, 12.643], [10.014, 7.269, 10.266], [0.556, 6.672, 5.775], [9.149, 0.47, 9.899], [3.107, 3.69, 11.263], [10.387, 0.167, 5.9], [2.803, 8.039, 6.28], [2.924, 4.26, 7.271], [8.202, 0.897, 11.306], [10.269, 0.291, 7.511], [5.062, 2.787, 22.228], [8.536, 1.127, 22.893], [6.088, 4.565, 23.856], [5.83, 3.83, 19.177], [1.813, 6.311, 24.833], [2.492, 6.34, 22.909], [2.156, 2.554, 19.334], [1.199, 6.681, 21.186], [3.164, 7.894, 18.909], [2.39, 1.137, 17.755], [6.623, 6.123, 17.435], [8.47, 8.002, 22.784], [9.498, 1.063, 24.61], [9.721, 6.527, 20.509], [0.499, 1.009, 21.416], [6.086, 1.064, 23.863], [8.284, 2.812, 24.957], [3.143, 8.063, 24.794], [6.976, 6.317, 23.237], [2.381, 7.847, 16.928], [2.272, 9.929, 19.042], [1.813, 9.808, 24.836], [4.062, 8.057, 22.938], [6.977, 2.814, 23.238], [1.392, 2.926, 21.144], [8.282, 6.307, 24.953], [6.73, 10.227, 17.474], [4.233, 1.679, 18.217], [0.371, 8.602, 21.236], [8.047, 1.777, 18.823], [9.5, 4.563, 24.598], [3.365, 1.114, 21.077], [4.217, 2.683, 19.957], [3.139, 1.061, 24.784], [0.062, 2.805, 23.894], [9.541, 3.56, 17.077], [6.977, 9.815, 23.241], [8.511, 4.594, 22.921], [0.599, 4.738, 21.604], [8.282, 9.809, 24.963], [0.061, 6.31, 23.897], [0.06, 9.809, 23.906], [6.086, 8.065, 23.864], [0.773, 4.558, 25.67], [4.044, 4.558, 22.896], [4.125, 1.036, 23.004], [8.848, 0.096, 17.621], [9.062, 4.625, 20.977], [6.363, 5.939, 19.423], [4.697, 8.555, 17.359], [9.498, 8.063, 24.606], [8.794, 8.407, 20.678], [3.141, 4.565, 24.782], [2.978, 8.206, 21.046], [5.034, 9.791, 22.432], [2.579, 9.877, 22.973], [3.267, 4.176, 20.98], [7.276, 5.934, 21.248], [6.824, 8.111, 17.249], [7.624, 9.982, 21.327], [0.773, 1.063, 25.679], [8.91, 1.266, 20.843], [8.763, 8.761, 16.941], [1.787, 6.563, 19.345], [9.998, 2.941, 20.295], [1.812, 2.81, 24.831], [0.772, 8.057, 25.678], [4.6, 6.682, 19.394], [1.82, 10.032, 21.029], [4.964, 6.314, 22.438], [7.65, 2.854, 21.312], [2.535, 2.783, 22.98], [7.768, 2.413, 10.635], [5.788, 10.38, 14.676], [7.093, 1.194, 12.618], [7.56, 3.394, 17.94], [9.404, 9.237, 14.145], [0.129, 2.656, 15.822], [0.673, 4.808, 14.87], [8.272, 4.724, 19.047], [2.31, 8.902, 11.031], [10.341, 6.364, 17.271], [1.879, 2.769, 16.503], [7.41, 7.823, 19.283], [6.142, 1.07, 16.12], [6.001, 2.771, 12.834], [3.969, 5.01, 16.008], [8.044, 1.222, 15.943], [9.37, 10.107, 19.523], [0.126, 0.957, 17.007]]}, "structure_after_r2SCAN": {"cell_angstrom": [10.5, 10.5, 31.0], "elements": "O O Si O Si Si Si O O O O Si O O O O O O O Si O Si O Si O Si Si O O Si O Si O O O O O Si O O Si O Si Si O O Si O O O O Si Si O O O Si O Si O O O O O O O O Si O Si Si O O O O O Hf O O Hf Hf Hf O O Hf O O O O O Hf O O Hf Hf Hf Hf O O O O O Hf O Hf O O O Hf O O O O O O O Hf Hf Hf Hf Hf O Hf Hf O O O O O O Hf O O Hf O O O Hf O O Hf O O O O O O Te Cs Te O O Cs Cs O O Te Te Cs O O O", "tags": "101011100100100101101010100100100100001110111010000001001110011101100010112121111111211222211212121111211221211222221111112121111111211112211111111111111111111111", "positions_angstrom": [[3.611, 1.335, 10.162], [4.858, 1.587, 7.789], [4.983, 6.848, 9.688], [4.294, 5.002, 6.867], [0.222, 2.366, 11.736], [3.164, 2.131, 11.529], [5.699, 9.022, 14.46], [9.667, 4.363, 6.272], [8.791, 8.791, 8.415], [1.657, 1.561, 11.788], [9.619, 6.216, 7.935], [8.195, 3.984, 6.893], [4.142, 8.749, 14.893], [8.882, 0.385, 5.321], [7.023, 5.058, 6.536], [9.593, 1.294, 12.199], [2.601, 3.229, 6.056], [4.635, 4.74, 13.1], [10.31, 3.037, 10.293], [2.325, 1.642, 6.157], [2.147, 5.701, 12.61], [7.65, 1.052, 6.166], [6.765, 8.192, 15.303], [9.894, 7.629, 8.672], [4.106, 6.081, 10.808], [5.708, 5.776, 7.124], [1.197, 8.036, 6.396], [10.12, 6.164, 12.653], [0.794, 8.129, 7.993], [0.125, 5.529, 6.841], [5.828, 8.041, 10.381], [8.999, 10.402, 8.421], [2.305, 1.253, 7.76], [5.827, 8.703, 12.871], [0.942, 1.291, 5.414], [7.701, 0.554, 7.718], [5.988, 5.991, 8.712], [3.509, 1.893, 8.666], [7.669, 9.809, 11.295], [7.885, 7.288, 11.878], [3.548, 5.073, 12.01], [0.524, 9.231, 5.543], [6.816, 8.498, 11.601], [3.646, 9.229, 16.404], [0.384, 3.618, 12.734], [8.339, 3.732, 8.489], [0.742, 5.113, 13.283], [3.242, 3.494, 8.676], [4.696, 9.592, 7.233], [5.389, 7.23, 6.463], [7.774, 2.646, 6.114], [4.857, 0.524, 6.531], [4.173, 8.086, 7.14], [8.625, 5.012, 10.752], [3.883, 7.493, 8.634], [3.593, 0.827, 5.548], [8.777, 3.558, 10.017], [3.257, 10.795, 16.403], [9.151, 6.406, 11.378], [1.544, 5.079, 7.501], [6.196, 0.616, 5.633], [6.104, 2.858, 14.595], [4.277, 1.799, 12.657], [10.0, 7.295, 10.266], [0.556, 6.672, 5.775], [9.16, 0.498, 9.885], [3.071, 3.703, 11.256], [10.387, 0.167, 5.9], [2.803, 8.039, 6.28], [2.924, 4.26, 7.271], [8.2, 0.935, 11.284], [10.269, 0.291, 7.511], [5.203, 3.225, 22.337], [8.661, 1.551, 23.012], [6.22, 5.007, 23.977], [6.004, 4.229, 19.308], [1.945, 6.754, 24.954], [2.632, 6.779, 23.032], [2.306, 2.966, 19.447], [1.334, 7.098, 21.313], [3.315, 8.29, 19.046], [2.59, 1.537, 17.894], [6.769, 6.472, 17.558], [8.599, 8.433, 22.904], [9.63, 1.505, 24.732], [9.868, 6.943, 20.624], [0.636, 1.416, 21.53], [6.218, 1.507, 23.984], [8.416, 3.255, 25.078], [3.274, 8.505, 24.915], [7.108, 6.76, 23.359], [2.528, 8.274, 17.06], [2.433, 10.352, 19.168], [1.945, 10.251, 24.957], [4.202, 8.5, 23.07], [7.108, 3.256, 23.359], [1.535, 3.336, 21.262], [8.414, 6.749, 25.074], [6.88, 10.578, 17.559], [4.407, 2.111, 18.349], [0.507, 9.02, 21.374], [8.177, 2.152, 18.942], [9.632, 5.006, 24.719], [3.486, 1.552, 21.21], [4.363, 3.108, 20.101], [3.27, 1.503, 24.905], [0.193, 3.247, 24.015], [9.677, 3.878, 17.161], [7.108, 10.257, 23.362], [8.641, 5.035, 23.043], [0.741, 5.155, 21.73], [8.413, 10.251, 25.085], [0.192, 6.753, 24.018], [0.192, 10.251, 24.027], [6.217, 8.507, 23.986], [0.905, 5.0, 25.792], [4.176, 5.004, 23.024], [4.258, 1.479, 23.136], [8.992, 0.432, 17.732], [9.212, 5.04, 21.102], [6.514, 6.343, 19.551], [4.877, 8.904, 17.462], [9.63, 8.505, 24.727], [8.929, 8.806, 20.8], [3.272, 5.007, 24.904], [3.128, 8.633, 21.16], [5.17, 10.236, 22.55], [2.721, 10.31, 23.096], [3.406, 4.61, 21.093], [7.427, 6.369, 21.37], [6.979, 8.446, 17.339], [7.762, 10.395, 21.445], [0.904, 1.505, 25.801], [9.052, 1.673, 20.966], [8.918, 9.106, 17.022], [1.929, 6.978, 19.472], [10.142, 3.35, 20.429], [1.944, 3.252, 24.952], [0.904, 8.5, 25.799], [4.747, 7.066, 19.52], [1.964, 10.444, 21.155], [5.102, 6.758, 22.555], [7.796, 3.281, 21.435], [2.679, 3.226, 23.105], [7.776, 2.445, 10.606], [6.005, 10.604, 14.76], [7.047, 1.228, 12.548], [7.688, 3.774, 18.084], [9.4, 9.425, 14.18], [0.245, 2.938, 15.932], [0.74, 5.004, 14.868], [8.434, 5.105, 19.158], [2.403, 8.818, 11.353], [10.553, 6.665, 17.33], [1.983, 3.119, 16.615], [7.549, 8.213, 19.376], [6.304, 1.363, 16.158], [5.991, 2.828, 12.756], [4.17, 5.322, 16.007], [8.187, 1.551, 16.004], [9.504, 10.49, 19.637], [0.26, 1.272, 17.11]]}, "run_times": ["melt and quench of 2 cells with the learned potential PET-MAD, 64 runs (162 atoms): 2,031 to 5,428 s each on 4 vCPUs (AMD EPYC, Intel Xeon).", "r²SCAN relaxation, 127 runs (162 atoms): 138 to 1,164 s each on 16 vCPUs (AMD EPYC, Intel Xeon).", "HSE06 single point, 4 runs (162 atoms): 661 to 1,314 s each on 16 vCPUs (AMD EPYC, Intel Xeon)."]}